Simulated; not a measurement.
{"formula": "NaZn4As3", "space_group": "R-3m", "property": "electronic permittivity and Born charges", "method": {"name": "HSE06 perturbation theory, with the ions held, on the structure from r²SCAN", "program": "dft", "known_error": "In our tests of HSE06 on 19 crystals without moments, the electronic permittivity was typically 2% from the measured one, and at worst 35% too low."}, "notes": ["The structure's stability wasn't tested in HSE06."], "caution": "Some of these results are doubtful; see the notes after them.", "structure": {"cell": {"a": 4.134, "c": 32.785}, "sites": [["Na", "3a", 0, 0, 0], ["Zn", "6c", 0, 0, 0.1992], ["Zn", "6c", 0, 0, 0.4084], ["As", "3b", 0, 0, 0.5], ["As", "6c", 0, 0, 0.2737]], "relaxed_in": "r²SCAN", "starting_structure": "a measured one from the Crystallography Open Database"}, "values": {"electronic_permittivity": null, "refractive_index": null, "principal_refractive_indices": null, "birefringence": null, "reflectance_below_the_gap": null, "electronic_polarisability_Å3_per_formula_unit": null, "electronic_permittivity_tensor": null, "born_charges_e": null}, "ground_state": {"method": "r²SCAN", "program": "dft", "energy_above_hull_meV_per_atom": 0, "magnetic_order": "none"}, "notes_on_the_results": {"notes": ["The numbers that follow are only as calculated, and are too unsure to count as results. The response to a field didn't converge with the k-points of our usual mesh, and no finer one was run.", "Electronic permittivity ε∞, with the ions held: 11.08 in the plane of a and b and 8.38 along c, with a mean of 10.18. Well below the gap and above the vibrations, the mean gives a refractive index of 3.190, and the birefringence is 0.433, with the lower index for a field along c.", "Born charges in e, as means over directions: Na +1.59 (principal values +1.16, +1.16 and +2.45), Zn1 +2.26 (principal values +1.39, +2.69 and +2.69), Zn2 +1.68 (principal values +1.04, +2.00 and +2.00), As1 −4.13 (principal values −5.04, −5.04 and −2.32), As2 −2.67.", "Where the gap without exact exchange is narrow or closed, as it is here, HSE06's electronic permittivity can be far off.", "The remaining notes are on the crystal's structure and ground state.", "In r²SCAN, a gap as narrow as this crystal's is often half the real one, or less."]}, "run_times": {"this_property": ["HSE06 single point (8 atoms, 64 k-points): 16 s on 16 vCPUs (AMD EPYC).", "HSE06 DFPT permittivity and Born charges with their ground state (8 atoms, 64 k-points): 15 min on 16 vCPUs (AMD EPYC).", "Together these used 4.1 vCPU-hours."]}}